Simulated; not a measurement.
{"formula": "Pd12Au6Al", "space_group": "R-3", "property": "relaxed structure and formation energy", "method": {"name": "r²SCAN", "program": "dft", "known_error": "On alloys and other crystals with few anions or none in our tests, it missed measured formation enthalpies by 0.05 eV per atom and volumes by 1.5% on average. Its competing phases and elements may have used any of our builds. Put on one zero, their energies agreed within 0.13 meV per atom in nine of ten, but about one magnetic run in fifty ended in another state."}, "notes": ["A learned potential took the relaxation's first steps, and DFT finished it. No distortion of lower symmetry was looked for, except any that an order of spins or orbitals brings, so the crystal may be unstable against one.", "The values with spin–orbit coupling rest on a further run, with no atom moved. All the others leave it out.", "The hull is built from a list of measured and predicted phases of these elements, in the same method. Most of those were relaxed by a learned potential and then loosely by DFT, which in a few left the potential's cell as it was.", "In our tests the cohesive energies of 22 transition metals missed by 0.4 eV per atom on average, and a compound carries its elements' errors in proportion.", "The states at the Fermi level are averaged over about 0.1 eV.", "A label such as Pd1 counts that element's sites, in the structure's order.", "The formation energy is relative to fcc Pd (ferromagnetic in r²SCAN, unlike the real metal; the moments lower that metal by about 10 meV per Pd atom), fcc Au and fcc Al.", "Our list of phases has no other structure of this formula, so none was compared."], "values": {"formation_energy_eV_per_atom": -0.203, "energy_above_hull_meV_per_atom": 13, "cohesive_energy_eV_per_atom": 4.06, "band_gap_eV": 0.0, "states_at_fermi_level_per_eV_per_atom": 0.74, "unenhanced_sommerfeld_coefficient_mJ_per_K2_per_mol_of_atoms": 1.75, "density_g_per_cm3": 13.9, "volume_Å3_per_atom": 15.63, "magnetic_order": "none", "formation_energy_with_spin_orbit_eV_per_atom": -0.211, "band_gap_with_spin_orbit_eV": 0.0, "states_at_fermi_level_with_spin_orbit_per_eV_per_atom": 0.79, "dimensions_of_bonding": 3, "is_polar": false, "nearest_neighbours_Å": {"Pd–Al": 2.74, "Pd–Pd": 2.74, "Pd–Au": 2.79}, "neighbours": {"Pd1": "7 Pd at 2.74 to 2.90 Å, 1 Al at 2.75 Å and 4 Au at 2.79 to 2.86 Å [cuboctahedron]", "Pd2": "6 Pd at 2.74 to 2.90 Å, 1 Al at 2.74 Å and 5 Au at 2.82 to 2.85 Å [cuboctahedron]", "Au": "9 Pd at 2.79 to 2.86 Å and 3 Au (2 at 2.81 and 1 at 2.83 Å) [cuboctahedron]", "Al": "12 Pd (6 at 2.74 and 6 at 2.75 Å) [cuboctahedron]"}, "shortest_distances_of_other_pairs_Å": {"Au–Al": 3.98}, "lowest_mixture_of_other_formulas": [{"formula": "PdAu", "space_group": "I4_1/amd", "share_of_atoms": 0.579, "formation_energy_eV_per_atom": -0.111, "structure_is_from": "our own calculations"}, {"formula": "Pd5Al", "space_group": "Pnma", "share_of_atoms": 0.316, "formation_energy_eV_per_atom": -0.463, "structure_is_from": "the Materials Project"}, {"formula": "Pd3Au", "space_group": "Pm-3m", "share_of_atoms": 0.105, "formation_energy_eV_per_atom": -0.055, "structure_is_from": "the Materials Project"}], "energy_above_that_mixture_meV_per_atom": 13}, "structure": {"cell": {"a": 12.236, "c": 6.872}, "sites": [["Pd", "18f", 0.0174, 0.1371, 0.6721], ["Pd", "18f", 0.0761, 0.5628, 0.6653], ["Au", "18f", 0.0338, 0.2795, 0.3369], ["Al", "3a", 0, 0, 0]], "relaxed_in": "r²SCAN", "before_relaxation": {"source": "a guess, made by putting other elements into a known structure and scaling its cell", "space_group": "R-3", "cell": {"a": 12.259, "c": 6.906}, "sites": [["Pd", "18f", 0.0174, 0.14, 0.6652], ["Pd", "18f", 0.0696, 0.5611, 0.666], ["Au", "18f", 0.0341, 0.279, 0.3324], ["Al", "3a", 0, 0, 0]]}}, "notes_on_the_results": {"notes": ["No lower state came from starting with parallel or opposed spins."]}, "run_times": {"relaxation_and_ground_state": ["The learned potential PET-MAD, first guess at the structure, which DFT may not use (19 atoms): 17 s on 4 vCPUs (Intel Xeon).", "r²SCAN single point, 3 runs (19 atoms): from 19 s (5×5×5 k-mesh, light settings) to 34 s (32 k-points, spin-polarised) on 4 vCPUs (Intel Xeon), summing to 74 s.", "r²SCAN single point, 9 runs: from 12 s (19 atoms, 7×7×7 k-mesh) to 67 s (38 atoms, 54 k-points, spin-polarised, light settings) on 16 vCPUs (Intel Xeon), summing to 4.7 min.", "r²SCAN relaxation (19 atoms, 135 k-points, 5 steps): 21 s on 16 vCPUs (Intel Xeon).", "r²SCAN single point with band energies (19 atoms, 175 k-points, bands at 146 k-points): 50 s on 16 vCPUs (Intel Xeon).", "r²SCAN single point with density of states (19 atoms, 80 k-points, 640-point k-mesh for the density of states): 22 s on 16 vCPUs (Intel Xeon).", "r²SCAN+SOC single point with density of states (19 atoms, 80 k-points, 640-point k-mesh for the density of states): 99 s on 16 vCPUs (Intel Xeon).", "Together these used 2.2 vCPU-hours."]}}